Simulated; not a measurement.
{"formula": "Mg3WO6", "space_group": "R-3", "property": "infrared spectrum", "method": {"name": "r²SCAN, from the harmonic vibrations at Γ and the Born charges", "program": "dft", "known_error": "In our tests of r²SCAN on 200 measured infrared and Raman lines of 41 crystals, half of the frequencies were within 1.6% and nine in ten within 7%, soft ones worst, but no intensity was compared with a measurement."}, "notes": ["By symmetry, the optical modes are 9Ag + 9Eg, seen in Raman spectra alone; and 10Au + 10Eu, seen in infrared spectra alone.", "Only a few kinds of bond are examined in naming a mode's motion, so it may also stretch others.", "The lines are at their harmonic, transverse frequencies. Stability away from Γ wasn't calculated. Intensities are areas, averaged over directions and for a mole of the formula as it's written. A relative one has the largest as 100, and is null where symmetry forbids the line. Brackets give the direction of the field that is absorbed. Only the main shares of the kinetic energy are given.", "The values leave out spin–orbit coupling.", "The remaining notes are on the crystal's structure and ground state.", "In a wide-gap oxide of Ti, V, Nb, Ta, Mo or W, the gap in r²SCAN is typically 0 to 15% below the measured edge of absorption, by our tests.", "With spin–orbit coupling a gap in r²SCAN is usually too narrow, so it needn't be nearer the real one than the gap without."], "caution": "Some of these results are doubtful; see the notes after them.", "structure": {"cell": {"a": 8.619, "c": 10.155}, "sites": [["Mg", "18f", 0.0423, 0.2698, 0.2075], ["W", "3a", 0, 0, 0], ["W", "3b", 0, 0, 0.5], ["O", "18f", 0.0211, 0.1862, 0.8859], ["O", "18f", 0.0248, 0.1979, 0.3974]], "relaxed_in": "r²SCAN", "starting_structure": "a calculated one from the Alexandria database"}, "values": {"infrared_active_lines": 20, "strongest_line_cm-1": 614, "its_intensity_km_per_mol": 2233, "total_intensity_km_per_mol": 9576, "highest_polar_longitudinal_frequency_cm-1": 818, "lines": [{"frequency_cm-1": 100, "symmetry": "Eu (⊥ c)", "relative_intensity": 5, "raman_active": false, "kinetic_energy": "W 70%, Mg 16%"}, {"frequency_cm-1": 113, "symmetry": "Au (∥ c)", "relative_intensity": 0, "raman_active": false, "kinetic_energy": "W 75%, Mg 19%"}, {"frequency_cm-1": 176, "symmetry": "Eu (⊥ c)", "relative_intensity": 8, "raman_active": false, "kinetic_energy": "Mg 52%, O 38%"}, {"frequency_cm-1": 201, "symmetry": "Eg", "relative_intensity": null, "raman_active": true, "kinetic_energy": "O 63%, Mg 37%", "motion": "stretches Mg–O"}, {"frequency_cm-1": 208, "symmetry": "Au (∥ c)", "relative_intensity": 21, "raman_active": false, "kinetic_energy": "O 68%, Mg 19%"}, {"frequency_cm-1": 225, "symmetry": "Eu (⊥ c)", "relative_intensity": 91, "raman_active": false, "kinetic_energy": "O 53%, Mg 33%", "motion": "stretches Mg–O"}, {"frequency_cm-1": 233, "symmetry": "Au (∥ c)", "relative_intensity": 0, "raman_active": false, "kinetic_energy": "Mg 76%"}, {"frequency_cm-1": 241, "symmetry": "Eg", "relative_intensity": null, "raman_active": true, "kinetic_energy": "O 84%, Mg 16%"}, {"frequency_cm-1": 256, "symmetry": "Ag", "relative_intensity": null, "raman_active": true, "kinetic_energy": "O 50%, Mg 50%"}, {"frequency_cm-1": 262, "symmetry": "Au (∥ c)", "relative_intensity": 0, "raman_active": false, "kinetic_energy": "O 43%, Mg 38%, W 19%"}, {"frequency_cm-1": 273, "symmetry": "Eg", "relative_intensity": null, "raman_active": true, "kinetic_energy": "Mg 71%, O 29%"}, {"frequency_cm-1": 274, "symmetry": "Au (∥ c)", "relative_intensity": 2, "raman_active": false, "kinetic_energy": "O 86%"}, {"frequency_cm-1": 276, "symmetry": "Ag", "relative_intensity": null, "raman_active": true, "kinetic_energy": "O 61%, Mg 39%"}, {"frequency_cm-1": 277, "symmetry": "Eu (⊥ c)", "relative_intensity": 13, "raman_active": false, "kinetic_energy": "O 53%, Mg 39%", "motion": "stretches Mg–O"}, {"frequency_cm-1": 279, "symmetry": "Ag", "relative_intensity": null, "raman_active": true, "kinetic_energy": "Mg 56%, O 44%"}, {"frequency_cm-1": 323, "symmetry": "Eu (⊥ c)", "relative_intensity": 3, "raman_active": false, "kinetic_energy": "O 58%, Mg 34%", "motion": "stretches Mg–O"}, {"frequency_cm-1": 323, "symmetry": "Ag", "relative_intensity": null, "raman_active": true, "kinetic_energy": "Mg 72%, O 28%", "motion": "stretches Mg–O"}, {"frequency_cm-1": 337, "symmetry": "Eu (⊥ c)", "relative_intensity": 9, "raman_active": false, "kinetic_energy": "O 61%, Mg 25%"}, {"frequency_cm-1": 350, "symmetry": "Eg", "relative_intensity": null, "raman_active": true, "kinetic_energy": "Mg 90%"}, {"frequency_cm-1": 358, "symmetry": "Au (∥ c)", "relative_intensity": 42, "raman_active": false, "kinetic_energy": "O 60%, Mg 40%", "motion": "stretches Mg–O"}, {"frequency_cm-1": 371, "symmetry": "Eg", "relative_intensity": null, "raman_active": true, "kinetic_energy": "Mg 74%, O 26%"}, {"frequency_cm-1": 372, "symmetry": "Ag", "relative_intensity": null, "raman_active": true, "kinetic_energy": "Mg 69%, O 31%"}, {"frequency_cm-1": 379, "symmetry": "Au (∥ c)", "relative_intensity": 2, "raman_active": false, "kinetic_energy": "O 54%, Mg 37%", "motion": "stretches Mg–O"}, {"frequency_cm-1": 397, "symmetry": "Eu (⊥ c)", "relative_intensity": 58, "raman_active": false, "kinetic_energy": "Mg 51%, O 44%", "motion": "stretches Mg–O"}, {"frequency_cm-1": 451, "symmetry": "Eu (⊥ c)", "relative_intensity": 8, "raman_active": false, "kinetic_energy": "O 67%, Mg 23%"}, {"frequency_cm-1": 460, "symmetry": "Eg", "relative_intensity": null, "raman_active": true, "kinetic_energy": "O 93%"}, {"frequency_cm-1": 468, "symmetry": "Ag", "relative_intensity": null, "raman_active": true, "kinetic_energy": "O 98%", "motion": "stretches Mg–O"}, {"frequency_cm-1": 477, "symmetry": "Ag", "relative_intensity": null, "raman_active": true, "kinetic_energy": "O 89%", "motion": "stretches Mg–O"}, {"frequency_cm-1": 497, "symmetry": "Au (∥ c)", "relative_intensity": 1, "raman_active": false, "kinetic_energy": "O 60%, Mg 32%"}, {"frequency_cm-1": 507, "symmetry": "Eg", "relative_intensity": null, "raman_active": true, "kinetic_energy": "O 97%", "motion": "stretches Mg–O"}, {"frequency_cm-1": 573, "symmetry": "Au (∥ c)", "relative_intensity": 29, "raman_active": false, "kinetic_energy": "O 87%", "motion": "stretches W–O and Mg–O"}, {"frequency_cm-1": 614, "symmetry": "Eu (⊥ c)", "relative_intensity": 100, "raman_active": false, "kinetic_energy": "O 94%", "motion": "stretches W–O and Mg–O"}, {"frequency_cm-1": 655, "symmetry": "Eu (⊥ c)", "relative_intensity": 0, "raman_active": false, "kinetic_energy": "O 92%", "motion": "stretches W–O"}, {"frequency_cm-1": 670, "symmetry": "Au (∥ c)", "relative_intensity": 34, "raman_active": false, "kinetic_energy": "O 97%", "motion": "stretches W–O and Mg–O"}, {"frequency_cm-1": 687, "symmetry": "Eg", "relative_intensity": null, "raman_active": true, "kinetic_energy": "O 100%", "motion": "stretches W–O"}, {"frequency_cm-1": 741, "symmetry": "Eg", "relative_intensity": null, "raman_active": true, "kinetic_energy": "O 99%", "motion": "stretches W–O"}, {"frequency_cm-1": 853, "symmetry": "Ag", "relative_intensity": null, "raman_active": true, "kinetic_energy": "O 98%", "motion": "stretches W–O and Mg–O"}, {"frequency_cm-1": 860, "symmetry": "Ag", "relative_intensity": null, "raman_active": true, "kinetic_energy": "O 99%", "motion": "stretches W–O and Mg–O"}]}, "ground_state": {"method": "r²SCAN", "program": "dft", "energy_above_hull_meV_per_atom": 33, "magnetic_order": "none"}, "notes_on_the_results": {"notes": ["The second strongest line, at 225 cm⁻¹, is 91% as strong as the strongest, so a small error could make them change places.", "The Born charges, as means over directions and each element's atoms, are 2.23 for Mg, 6.98 for W and −2.28 for O. A line's dipole needn't follow from the mean Born charges, since their principal values run from 1.79 to 2.58 for Mg and from −3.80 to −1.42 for O."]}, "run_times": {"this_property": ["r²SCAN DFPT Γ-point phonons, permittivity and Born charges with their ground state (20 atoms, 54 k-points, further k-points of its own for the field's response): 34 s on 16 vCPUs (AMD EPYC)."]}}